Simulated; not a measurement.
{"material": "Si/Si₀.₃₇₅Ge₀.₅₉₃₇₅Sn₀.₀₃₁₂₅ on Si₀.₈₄₃₇₅Ge₀.₁₅₆₂₅(001)", "family": "junctions of silicon, germanium and tin", "design": {"substrate": "Si0.84375Ge0.15625", "face": "001", "first": "Si", "second": "Si0.375Ge0.59375Sn0.03125"}, "junction": "Si/Si₀.₃₇₅Ge₀.₅₉₃₇₅Sn₀.₀₃₁₂₅ on Si₀.₈₄₃₇₅Ge₀.₁₅₆₂₅(001)", "substrate": "Si0.84375Ge0.15625", "face": "001", "method": "VASP. Each layer is strained to the substrate's lattice and relaxed in r²SCAN+rVV10. Its band edges are HSE06's, plus the shift that spin–orbit coupling gives the valence edge in r²SCAN. A superlattice of the two, relaxed in r²SCAN, lines them up. An alloy's conduction edge is the centre of its lowest unfolded valley. Its valence edge comes from the centre of its cell's three top levels, split again by the standard three-band formula, with its parents' calculated splitting under this strain and the cell's own strength of spin–orbit coupling.", "check_against_measurements": {"summary": "Against 19 measured junctions on (001), the barrier for holes missed by 0.10 eV on average, which passed narrowly. Most were measured by only one laboratory each, 17 have pure silicon as one side, and only three differ in tin, by up to 10%. The four barriers for electrons all join silicon to alloys with at most 35% germanium, so those in germanium-rich or tin alloys are unchecked, as are junctions of germanium with its tin alloys, the (110) face and the gaps.", "properties": {"barrier for holes": {"bar": "met", "least_change_taken_as_resolved": "0.2 eV"}, "barrier for electrons": {"bar": "missed, with only four measured junctions against the six needed, though those were 0.05 eV off on average", "least_change_taken_as_resolved": "0.2 eV"}}}, "limits": "The atoms are at rest and the interfaces abrupt. Each layer is taken as coherent and uniform, whether or not it could be grown so. This method's gaps are mostly too small, by up to about 0.3 eV in cubic III–V compounds, 0.5 in cubic II–VI ones and 0.9 in ZnO, so it can close a narrow gap that is really open. Against the centre of the top levels in cells of 256 atoms, in r²SCAN without spin–orbit coupling, an alloy's valence edge was mostly within 0.04 eV, but up to 0.12 too low in alloys of very unlike anions, whose highest, partly localised level lay up to 0.18 above it. The small cell also mixes the valleys, so the conduction edge can lie 0.3 eV above the cell's lowest level, and is then uncertain by about 0.1.", "definition": "A barrier is the step in energy that a carrier meets in passing from the first layer into the second, as the mean of the superlattice's two interfaces. For electrons it is the second layer's conduction edge less the first's, and for holes the first layer's valence edge less the second's.", "barriers_eV": {"HSE06": {"electrons": 0.302, "holes": -0.594}, "HSE06 with spin–orbit coupling": {"electrons": 0.302, "holes": -0.666}}, "alignment_as_calculated": "of type II, with electrons in the first layer and holes in the second, whose edges lie 0.36 eV apart", "first_layer": {"material": "Si", "cell": "four atoms", "unstrained_a_by_Vegards_law_A": 5.432, "mean_strain_in_plane_percent": 0.63, "strain_along_growth_axis_percent": -0.46, "mean_tensile_stress_in_plane_GPa": 1.2, "mean_bond_lengths_A": {"Si–Si": 2.358}, "band_gap_eV": {"HSE06": 1.032, "HSE06 with spin–orbit coupling": 1.027}, "HSE06_valleys_above_conduction_edge_eV": {"Δ": [0.1, 0.1, -0.0], "X": [0.25, 0.25, 0.16], "L": [1.11, 1.11, 1.11, 1.11], "Γ": [2.2]}, "r2SCAN_splitting_of_top_two_valence_bands_eV": 0.069, "structure_before_relaxing": {"cell_A": [[3.865, 0.0, 0.0], [0.0, 3.865, 0.0], [0.0, 0.0, 5.4]], "symbols": ["Si", "Si", "Si", "Si"], "positions_A": [[0.0, 0.0, 0.675], [1.933, 0.0, 2.025], [1.933, 1.933, 3.375], [0.0, 1.933, 4.725]]}, "structure_after_relaxing": {"cell_A": [[3.865, 0.0, 0.0], [0.0, 3.865, 0.0], [0.0, 0.0, 5.407]], "symbols": ["Si", "Si", "Si", "Si"], "positions_A": [[-0.0, 0.0, 0.676], [1.933, -0.0, 2.028], [1.933, 1.933, 3.379], [0.0, 1.933, 4.731]]}}, "second_layer": {"material": "Si0.375Ge0.59375Sn0.03125", "cell": "one special quasirandom structure of 32 atoms", "unstrained_a_by_Vegards_law_A": 5.596, "mean_strain_in_plane_percent": -2.32, "strain_along_growth_axis_percent": 1.52, "mean_tensile_stress_in_plane_GPa": -3.7, "mean_bond_lengths_A": {"Ge–Ge": 2.422, "Ge–Sn": 2.541, "Si–Ge": 2.379, "Si–Si": 2.352, "Si–Sn": 2.496}, "band_gap_eV": {"HSE06": 0.74, "HSE06 with spin–orbit coupling": 0.663}, "HSE06_valleys_above_conduction_edge_eV": {"Δ": [0.0, 0.0, 0.32], "X": [0.1, 0.1, 0.4], "L": [0.46, 0.44, 0.45, 0.44], "Γ": [1.36]}, "splitting_of_top_two_valence_bands_from_its_parents_under_this_strain_eV": 0.115, "small_cells_own_highest_level_above_the_valence_edge_eV": 0.003, "structure_before_relaxing": {"cell_A": [[7.73, 0.0, 0.0], [0.0, 7.73, 0.0], [0.0, 0.0, 11.442]], "symbols": ["Si", "Si", "Si", "Ge", "Ge", "Ge", "Si", "Ge", "Si", "Ge", "Ge", "Ge", "Si", "Ge", "Ge", "Ge", "Ge", "Si", "Si", "Si", "Ge", "Si", "Sn", "Ge", "Si", "Si", "Ge", "Ge", "Ge", "Ge", "Ge", "Ge"], "positions_A": [[0.0, 0.0, 0.715], [1.933, 0.0, 2.145], [1.933, 1.933, 3.576], [0.0, 1.933, 5.006], [0.0, 0.0, 6.436], [1.933, 0.0, 7.866], [1.933, 1.933, 9.297], [0.0, 1.933, 10.727], [0.0, 3.865, 0.715], [1.933, 3.865, 2.145], [1.933, 5.798, 3.576], [0.0, 5.798, 5.006], [0.0, 3.865, 6.436], [1.933, 3.865, 7.866], [1.933, 5.798, 9.297], [0.0, 5.798, 10.727], [3.865, 0.0, 0.715], [5.798, 0.0, 2.145], [5.798, 1.933, 3.576], [3.865, 1.933, 5.006], [3.865, 0.0, 6.436], [5.798, 0.0, 7.866], [5.798, 1.933, 9.297], [3.865, 1.933, 10.727], [3.865, 3.865, 0.715], [5.798, 3.865, 2.145], [5.798, 5.798, 3.576], [3.865, 5.798, 5.006], [3.865, 3.865, 6.436], [5.798, 3.865, 7.866], [5.798, 5.798, 9.297], [3.865, 5.798, 10.727]]}, "structure_after_relaxing": {"cell_A": [[7.73, 0.0, 0.0], [0.0, 7.73, 0.0], [0.0, 0.0, 11.362]], "symbols": ["Si", "Si", "Si", "Ge", "Ge", "Ge", "Si", "Ge", "Si", "Ge", "Ge", "Ge", "Si", "Ge", "Ge", "Ge", "Ge", "Si", "Si", "Si", "Ge", "Si", "Sn", "Ge", "Si", "Si", "Ge", "Ge", "Ge", "Ge", "Ge", "Ge"], "positions_A": [[0.014, 0.0, 0.785], [1.907, 0.019, 2.159], [1.948, 1.914, 3.542], [-0.005, 1.951, 4.93], [-0.006, -0.005, 6.38], [1.937, 0.036, 7.844], [1.924, 1.942, 9.271], [0.102, 1.928, 10.769], [-0.011, 3.866, 0.76], [1.935, 3.854, 2.135], [1.925, 5.824, 3.518], [0.017, 5.773, 4.96], [0.023, 3.864, 6.349], [1.904, 3.828, 7.812], [1.929, 5.789, 9.251], [-0.009, 5.804, 10.715], [3.851, -0.003, 0.78], [5.823, 0.032, 2.14], [5.781, 1.938, 3.52], [3.87, 1.922, 4.901], [3.87, 0.022, 6.354], [5.791, -0.079, 7.727], [5.807, 1.915, 9.228], [3.765, 1.96, 10.738], [3.877, 3.871, 0.756], [5.795, 3.832, 2.114], [5.807, 5.79, 3.499], [3.852, 5.803, 4.93], [3.84, 3.838, 6.326], [5.823, 3.942, 7.697], [5.801, 5.817, 9.212], [3.874, 5.775, 10.688]]}}, "superlattice_before_relaxing": {"cell_A": [[7.73, 0.0, 0.0], [0.0, 7.73, 0.0], [0.0, 0.0, 33.264]], "symbols": ["Si", "Si", "Si", "Si", "Si", "Si", "Si", "Si", "Si", "Si", "Si", "Si", "Si", "Si", "Si", "Si", "Si", "Si", "Si", "Si", "Si", "Si", "Si", "Si", "Si", "Si", "Si", "Si", "Si", "Si", "Si", "Si", "Si", "Si", "Si", "Si", "Si", "Si", "Si", "Si", "Si", "Si", "Si", "Si", "Si", "Si", "Si", "Si", "Si", "Si", "Si", "Ge", "Ge", "Ge", "Si", "Ge", "Si", "Ge", "Ge", "Ge", "Si", "Ge", "Ge", "Ge", "Ge", "Si", "Si", "Si", "Ge", "Si", "Sn", "Ge", "Si", "Si", "Ge", "Ge", "Ge", "Ge", "Ge", "Ge", "Si", "Si", "Si", "Ge", "Si", "Ge", "Ge", "Ge", "Ge", "Si", "Si", "Si", "Si", "Si", "Ge", "Ge"], "positions_A": [[0.0, 0.0, 0.676], [1.933, 0.0, 2.028], [1.933, 1.933, 3.379], [0.0, 1.933, 4.731], [0.0, 0.0, 6.083], [1.933, 0.0, 7.435], [1.933, 1.933, 8.787], [0.0, 1.933, 10.138], [0.0, 0.0, 11.49], [1.933, 0.0, 12.842], [1.933, 1.933, 14.194], [0.0, 1.933, 15.546], [0.0, 3.865, 0.676], [1.933, 3.865, 2.028], [1.933, 5.798, 3.379], [0.0, 5.798, 4.731], [0.0, 3.865, 6.083], [1.933, 3.865, 7.435], [1.933, 5.798, 8.787], [0.0, 5.798, 10.138], [0.0, 3.865, 11.49], [1.933, 3.865, 12.842], [1.933, 5.798, 14.194], [0.0, 5.798, 15.546], [3.865, 0.0, 0.676], [5.798, 0.0, 2.028], [5.798, 1.933, 3.379], [3.865, 1.933, 4.731], [3.865, 0.0, 6.083], [5.798, 0.0, 7.435], [5.798, 1.933, 8.787], [3.865, 1.933, 10.138], [3.865, 0.0, 11.49], [5.798, 0.0, 12.842], [5.798, 1.933, 14.194], [3.865, 1.933, 15.546], [3.865, 3.865, 0.676], [5.798, 3.865, 2.028], [5.798, 5.798, 3.379], [3.865, 5.798, 4.731], [3.865, 3.865, 6.083], [5.798, 3.865, 7.435], [5.798, 5.798, 8.787], [3.865, 5.798, 10.138], [3.865, 3.865, 11.49], [5.798, 3.865, 12.842], [5.798, 5.798, 14.194], [3.865, 5.798, 15.546], [0.014, 0.0, 17.006], [1.907, 0.019, 18.38], [1.948, 1.914, 19.764], [7.725, 1.951, 21.151], [7.725, 7.725, 22.601], [1.937, 0.036, 24.065], [1.924, 1.942, 25.493], [0.102, 1.928, 26.99], [7.719, 3.866, 16.981], [1.935, 3.854, 18.357], [1.925, 5.824, 19.739], [0.017, 5.773, 21.181], [0.023, 3.864, 22.57], [1.904, 3.828, 24.034], [1.929, 5.789, 25.473], [7.721, 5.804, 26.937], [3.851, 7.727, 17.002], [5.823, 0.032, 18.362], [5.781, 1.938, 19.742], [3.87, 1.922, 21.123], [3.87, 0.022, 22.575], [5.791, 7.651, 23.949], [5.807, 1.915, 25.45], [3.765, 1.96, 26.96], [3.877, 3.871, 16.977], [5.795, 3.832, 18.335], [5.807, 5.79, 19.72], [3.852, 5.803, 21.151], [3.84, 3.838, 22.548], [5.823, 3.942, 23.918], [5.801, 5.817, 25.434], [3.874, 5.775, 26.909], [0.014, 0.0, 28.368], [1.907, 0.019, 29.742], [1.948, 1.914, 31.126], [7.725, 1.951, 32.513], [7.719, 3.866, 28.343], [1.935, 3.854, 29.719], [1.925, 5.824, 31.101], [0.017, 5.773, 32.543], [3.851, 7.727, 28.364], [5.823, 0.032, 29.724], [5.781, 1.938, 31.103], [3.87, 1.922, 32.485], [3.877, 3.871, 28.339], [5.795, 3.832, 29.697], [5.807, 5.79, 31.082], [3.852, 5.803, 32.513]]}, "superlattice_after_relaxing": {"cell_A": [[7.73, 0.0, 0.0], [0.0, 7.73, 0.0], [0.0, 0.0, 33.264]], "symbols": ["Si", "Si", "Si", "Si", "Si", "Si", "Si", "Si", "Si", "Si", "Si", "Si", "Si", "Si", "Si", "Si", "Si", "Si", "Si", "Si", "Si", "Si", "Si", "Si", "Si", "Si", "Si", "Si", "Si", "Si", "Si", "Si", "Si", "Si", "Si", "Si", "Si", "Si", "Si", "Si", "Si", "Si", "Si", "Si", "Si", "Si", "Si", "Si", "Si", "Si", "Si", "Ge", "Ge", "Ge", "Si", "Ge", "Si", "Ge", "Ge", "Ge", "Si", "Ge", "Ge", "Ge", "Ge", "Si", "Si", "Si", "Ge", "Si", "Sn", "Ge", "Si", "Si", "Ge", "Ge", "Ge", "Ge", "Ge", "Ge", "Si", "Si", "Si", "Ge", "Si", "Ge", "Ge", "Ge", "Ge", "Si", "Si", "Si", "Si", "Si", "Ge", "Ge"], "positions_A": [[-0.011, 0.017, 0.683], [1.938, 0.013, 2.012], [1.934, 1.933, 3.384], [0.002, 1.934, 4.739], [0.001, -0.004, 6.084], [1.932, -0.002, 7.443], [1.932, 1.933, 8.797], [0.001, 1.931, 10.154], [0.003, -0.003, 11.509], [1.932, -0.005, 12.872], [1.929, 1.936, 14.217], [-0.009, 1.929, 15.567], [-0.005, 3.85, 0.685], [1.94, 3.854, 2.014], [1.939, 5.799, 3.36], [0.001, 5.798, 4.717], [0.001, 3.87, 6.086], [1.932, 3.868, 7.444], [1.933, 5.798, 8.798], [0.001, 5.799, 10.151], [0.001, 3.868, 11.503], [1.927, 3.869, 12.865], [1.926, 5.793, 14.237], [-0.006, 5.8, 15.605], [3.876, 0.041, 0.659], [5.792, 0.018, 2.031], [5.796, 1.936, 3.396], [3.862, 1.933, 4.742], [3.864, -0.002, 6.089], [5.798, -0.001, 7.442], [5.798, 1.932, 8.798], [3.864, 1.933, 10.157], [3.862, -0.003, 11.511], [5.799, -0.006, 12.858], [5.802, 1.93, 14.199], [3.875, 1.95, 15.548], [3.87, 3.827, 0.651], [5.79, 3.85, 2.024], [5.79, 5.797, 3.366], [3.863, 5.798, 4.729], [3.863, 3.868, 6.09], [5.798, 3.867, 7.443], [5.797, 5.799, 8.799], [3.864, 5.797, 10.153], [3.864, 3.868, 11.513], [5.803, 3.87, 12.86], [5.804, 5.799, 14.225], [3.871, 5.778, 15.575], [-0.007, 0.019, 16.953], [1.906, 0.042, 18.319], [1.949, 1.907, 19.74], [7.725, 1.951, 21.13], [7.728, 7.721, 22.58], [1.936, 0.036, 24.055], [1.922, 1.942, 25.489], [0.104, 1.927, 26.997], [7.702, 3.845, 16.933], [1.937, 3.817, 18.297], [1.925, 5.82, 19.665], [0.03, 5.771, 21.145], [0.027, 3.866, 22.548], [1.903, 3.827, 24.022], [1.928, 5.788, 25.468], [7.722, 5.806, 26.939], [3.872, 7.742, 16.953], [5.823, 0.028, 18.344], [5.781, 1.937, 19.719], [3.869, 1.92, 21.102], [3.866, 0.017, 22.555], [5.792, 7.649, 23.932], [5.809, 1.914, 25.443], [3.763, 1.963, 26.962], [3.895, 3.85, 16.922], [5.794, 3.832, 18.313], [5.808, 5.787, 19.7], [3.839, 5.802, 21.115], [3.836, 3.839, 22.526], [5.825, 3.943, 23.901], [5.803, 5.818, 25.426], [3.875, 5.774, 26.907], [0.02, -0.002, 28.382], [1.912, 0.008, 29.77], [1.952, 1.918, 31.136], [7.725, 1.935, 32.518], [7.721, 3.87, 28.353], [1.935, 3.866, 29.741], [1.929, 5.823, 31.165], [-0.019, 5.797, 32.584], [3.846, 7.725, 28.369], [5.818, 0.035, 29.726], [5.778, 1.937, 31.111], [3.871, 1.93, 32.507], [3.874, 3.875, 28.348], [5.795, 3.833, 29.706], [5.802, 5.796, 31.086], [3.884, 5.803, 32.572]]}, "run_times": ["r²SCAN+rVV10 relaxation of a strained layer in VASP, 2 runs (4 to 32 atoms): 43 to 1,443 s each on 16 vCPUs (AMD EPYC, Intel Xeon).", "r²SCAN and HSE06 levels of a strained layer in VASP, 2 runs (4 to 32 atoms): 19 to 2,346 s each on 16 vCPUs (AMD EPYC, Intel Xeon).", "r²SCAN levels of a strained layer, without and with spin–orbit coupling, in VASP, 2 runs (4 to 32 atoms): 26 to 718 s each on 16 vCPUs (AMD EPYC, Intel Xeon).", "r²SCAN relaxation of the superlattice in VASP (96 atoms): 4,452 s on 60 vCPUs (AMD EPYC)."]}